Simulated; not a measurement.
{"formula": "Sr2BiS4", "space_group": "Pbam", "property": "orbital make-up of the electronic states", "method": {"name": "r²SCAN+rVV10, with Löwdin's projections of the states", "program": "our DFT code", "known_error": "In our tests on 61 crystals, our DFT code and VASP agreed within 0.05 eV on a centre and 1 point on a share nine times in ten, but another choice of orbitals often changes a share by 10 to 60% of itself, and typically moves a centre by 0.1 eV, or by 0.3 for an early metal's d and 0.7 for a metal's p."}, "notes": ["Our DFT code projects the states on free atoms' orbitals, made orthogonal by Löwdin's method, and our own script averages over energy, so counts and shares are approximate.", "A shell's centre is the mean energy of the middle 80% of its filled states, over all its element's atoms, and its marks are the means around their 10% and 90% points. Its count includes its share of the bonds, so a formally empty shell has one too.", "Energies are from the Fermi level, and states are counted down to −17 eV. A shell may have gaps between its marks, so its centre is a mean and needn't be a level. Weight in a distant band can pull a mark far out, and the centre too.", "Densities of states are of both spins, and are converged to about 5%, except beside narrow peaks and in dips. Those at the Fermi level are averaged over about 0.1 eV, so beside a steep edge they take in its tail.", "The rest of the states lies in shells that aren't named, such as most elements' outer s, or in no orbital, as between the atoms. Most metals' empty p shells aren't projected on, so their neighbours' counts and shares take in part of that weight.", "The empty d shell of Sr is projected on for the shares, and not for the counts.", "The d shell of Sr is wide enough to take in part of the neighbours' states, so its weight at the Fermi level can be too high.", "These states are calculated without spin–orbit coupling, which would split Bi 6p."], "structure": {"cell": {"a": 7.471, "b": 11.699, "c": 4.213}, "sites": [["Sr", "4g", 0.0932, 0.3167, 0], ["Bi", "2b", 0, 0, 0.5], ["S", "4g", 0.2318, 0.055, 0], ["S", "4h", 0.1319, 0.7882, 0.5]], "relaxed_in": "r²SCAN+rVV10", "starting_structure": "a calculated one from the Alexandria database"}, "values": {"filled_shells": {"Bi 6s": {"electrons_per_atom": 1.8, "centre_eV": -10.43, "lower_mark_eV": -13.4, "upper_mark_eV": -4.7}, "Bi 6p": {"electrons_per_atom": 2.2, "centre_eV": null, "lower_mark_eV": null, "upper_mark_eV": -2.4}, "S 3p": {"electrons_per_atom": 5.0, "centre_eV": -1.89, "lower_mark_eV": -3.7, "upper_mark_eV": -0.8}}, "states_at_the_fermi_level_per_eV_per_atom": 0.53, "mean_states_per_eV_per_atom_in_ranges_from_the_fermi_level": {"−1.5 to 0 eV": 0.84, "−0.3 to 0 eV": 0.39, "0 to 0.3 eV": 0.36, "0 to 1.5 eV": 0.095}, "shares_at_the_fermi_level_percent": {"S 3p": 76, "Bi 6s": 14, "Sr 4d": 6, "Bi 6p": 1, "the rest": 2}, "states_at_the_fermi_level_per_eV_per_atom_of_its_element": {"Sr 4d": 0.11, "Bi 6s": 0.53, "Bi 6p": 0.038, "S 3p": 0.71}}, "ground_state": {"method": "r²SCAN+rVV10", "program": "our DFT code", "energy_above_hull_meV_per_atom": 104, "magnetic_order": "none"}, "notes_on_the_results": {"notes": ["Part of Bi 6p lies far down, among the s bands, which pull its lower mark down to −11.9 eV, and can pull its centre too, which comes out at −4.75 eV, so neither is given as a value.", "Within 1.5 eV of the Fermi level the density of states, per eV and atom and averaged over about 0.1 eV, is highest (1.61) at −1.15 eV. It stays above half of that from −1.98 to −0.73 eV, which reaches beyond those 1.5 eV. Within 1.5 eV of the Fermi level it is lowest (0.000) at +1.40 eV."]}, "run_times": {"this_property": ["Our DFT code, r²SCAN+rVV10 single point with density of states, 2 runs (14 atoms, 135 k-points, 864-point k-mesh for the density of states): 30 to 77 s each on 16 vCPUs.", "Of these, the runs added for the analysis of the shells (methods run: r²SCAN+rVV10) used 21 vCPU-minutes.", "Of these, the runs added for the analysis of the Fermi level (methods run: r²SCAN+rVV10) used 8.0 vCPU-minutes.", "A calculation may also rest on runs that weren't added for it."]}}